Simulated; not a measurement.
{"formula": "C4H4BrN2NaO3", "space_group": "C2/c", "property": "effective masses", "method": {"name": "r²SCAN+rVV10 without spin–orbit coupling or phonons, as the bare bands' conductivity masses, averaged over each edge's carriers at 300 K", "program": "The DFT code and BoltzTraP2 26.3.1"}, "notes": ["A carrier's mass is the harmonic mean over directions.", "The distance to the next band is the least at one k-point, among the states within 0.1 eV of the edge.", "A density-of-states mass gives the effective density of states at 300 K, and can lie under the conductivity mass where a band isn't parabolic.", "Values are capped at 50 mₑ. A heavier mass is only rough, and the interpolation's noise can make it far too light.", "Coordinates of k are in the reciprocal axes of the conventional cell.", "The remaining notes are on the crystal's structure and ground state.", "The gap in r²SCAN+rVV10 is typically 20 to 30% too narrow, by our tests."], "caution": "Some of these results are doubtful; see the notes after them.", "structure": {"cell": {"a": 14.031, "b": 7.128, "c": 13.854, "beta": 103.03}, "sites": [["Na", "4e", 0, 0.1212, 0.25], ["Na", "4e", 0, 0.6339, 0.25], ["C", "8f", 0.1132, 0.1022, 0.6157], ["C", "8f", 0.1657, 0.083, 0.4599], ["C", "8f", 0.2135, 0.0473, 0.6699], ["C", "8f", 0.2246, 0.4556, 0.8915], ["O", "8f", 0.0454, 0.1258, 0.6565], ["O", "8f", 0.1535, 0.3596, 0.8571], ["O", "8f", 0.1489, 0.1151, 0.3709], ["N", "8f", 0.101, 0.1347, 0.5164], ["N", "8f", 0.2505, 0.493, 0.9917], ["H", "8f", 0.0377, 0.2005, 0.4791], ["H", "8f", 0.2044, 0.4464, 0.0349], ["H", "8f", 0.2107, 0.0359, 0.2349], ["H", "8f", 0.2483, 0.3221, 0.3021], ["Br", "8f", 0.0847, 0.3701, 0.125]], "relaxed_in": "r²SCAN+rVV10", "starting_structure": "a measured one from the Crystallography Open Database"}, "values": {"electron_mass_mₑ": 14, "electron_masses_by_direction_mₑ": {"along b": 11, "at 5° from [101]": 13, "at 5° from [10−1]": 22}, "electron_density_of_states_mass_mₑ": 10, "effective_density_of_conduction_states_at_300_K_per_cm3": 8.1e+20, "conduction_bottom_at": "Γ", "distance_to_the_next_conduction_band_eV": 0.0, "hole_mass_mₑ": 15, "hole_masses_by_direction_mₑ": {"at 2° from [101]": 7.2, "along b": 21, "along [10−1]": "over 50"}, "hole_density_of_states_mass_mₑ": 10, "effective_density_of_valence_states_at_300_K_per_cm3": 8.1e+20, "valence_top_at": "Γ", "distance_to_the_next_valence_band_eV": 0.0}, "ground_state": {"method": "r²SCAN+rVV10", "program": "dft", "energy_above_hull_meV_per_atom": 88, "magnetic_order": "none"}, "notes_on_the_results": {"notes": ["Holes, whose edge lies at Γ: 7.15 mₑ at 2° from [101], 21.3 along b and 110 along [10−1], with a harmonic mean of 15.3. Their density-of-states mass, with all bands and valleys, is 10.1 mₑ. At the edge's own wavevector, the next band lies 0.10 eV lower. Among the states within 0.1 eV of the edge, that vertical distance falls to zero.", "With spin–orbit coupling the conduction bottom is at a point near k = (0.17, 0, −0.33), so the electrons' masses may differ from these.", "A check of the slopes at some points suggests that the interpolation makes the holes about 10% too heavy.", "The remaining notes are on the crystal's structure and ground state.", "Its volume ends 5% smaller than in the measured structure from which it began."], "on_the_method": {"known_error": "We have no test on bands as narrow as its electrons' and holes', whose masses depend strongly on the functional, and whose real carriers often hop as small polarons."}}, "run_times": {"this_property": ["r²SCAN+rVV10 single point with band energies, 6 runs (60 atoms, 16 k-points): from 8 s (bands at 1 k-point) to 1.9 min (bands at 320 k-points) on 16 vCPUs (AMD EPYC), summing to 4.9 min.", "BoltzTraP2, band interpolation and Boltzmann transport (60 atoms, 13 bands, 219 irreducible k-points): 4 s on 4 vCPUs (AMD EPYC).", "Together these used 79 vCPU-minutes."]}}